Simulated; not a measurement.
{"reaction": "Mn(iPr-amd)2 + HF → MnF(iPr-amd) + HiPr-amd", "what": "Exchange of iPr-amd in bis(N,N'-diisopropylacetamidinato)manganese with HF, in the gas", "ligands": {"iPr-amd": "N,N'-diisopropylacetamidinato"}, "about": "Each species is calculated as one uncharged molecule in vacuum, in its lowest form found, whatever its form in a real solid, liquid or vapour. Molecules are chosen to fill series, and some have never been made.", "series": ["Exchange of iPr-amd in M(iPr-amd)2 with HF, in the gas", "Exchange of X in MnX2 with HF, in the gas", "Exchange of iPr-amd in Mn(iPr-amd)2 with a co-reactant, in the gas"], "method": {"program": "The DFT code, in Gaussian basis sets, with all electrons and scalar relativity (X2C).", "structures": "Shapes, conformers and spins were searched with the learned potential OrbMol-v2. The lowest few of each spin were then relaxed in PBE0-D3(BJ), which also gave the harmonic vibrations. That used x2c-TZVPPall on C and H, and the energies' basis on other atoms.", "energies": "Single points on those structures, each with a search for lower electronic states, in x2c-TZVPPall (quadruple zeta from K on) with added diffuse functions, and with no counterpoise correction. Open shells are unrestricted, and so is a singlet where that lowers it. Each species has the spin that is lowest in ωB97M-V, which is the main method. ωB97M(2) is a double hybrid. Its second-order term can fail badly for a partly filled d shell, above all in the first row.", "thermal_terms": "An ideal gas at 1 bar, of rigid rotors with PBE0-D3(BJ)'s unscaled harmonic vibrations. The entropy of modes under about 100 cm⁻¹ is damped by Grimme's formula. Only one conformer counts, so entropies and free energies of floppy molecules are rough. All the methods share these terms, and the spin–orbit shift.", "charges_and_bond_orders": "Intrinsic charges and spin populations come from the DFT code's own form of intrinsic atomic orbitals, and bond orders are Wiberg–Mayer indices in similar orbitals.", "spin_orbit_coupling": "Only degenerate radicals' first-order lowering is counted, from their PBE0 orbitals, or for a free atom from the DFT code's built-in PBE atom."}, "check_against_measurements": "This reaction counts as unchecked, as the check had too few cases like it. On 30 measured exchange enthalpies (nearly all the mean, per ligand, of replacing all of a centre's halides, methyls or hydrides with HF or water), ωB97M-V is off by a mean of 5 kJ/mol (11%), and passes the marks that were set beforehand.", "check_of_the_search": "Of 139 random reactions that were searched again, with 2.5 times the effort and other random starts, 0 of 263 species and 2 of 32 saddles came out over 4 kJ/mol lower. The largest fall in a barrier was 41 kJ/mol (13%). The reaction enthalpies moved by a mean of 0.1 kJ/mol (0.04%). That leaves out 1 whose repeat hadn't ended.", "products_less_reactants": {"enthalpy_at_298_K_kJ_per_mol": {"ωB97M-V": -0.9, "PBE0-D3(BJ)": 0.3, "r²SCAN-D4": -5.4, "ωB97M(2)": 4.2}, "agreement": "The 4 values disagree on its sign. They span 10 kJ/mol.", "its_parts_kJ_per_mol": {"ωB97M-V electronic energy": -6.3, "spin–orbit shift": 0.0, "PBE0-D3(BJ) zero-point energy": 10.5, "heating to 298 K": -5.1}, "PBE0-D3(BJ)_entropy_at_298_K_J_per_mol_K": 53, "ωB97M-V_Gibbs_energy_at_1_bar_kJ_per_mol": {"298 K": -17, "500 K": -29, "700 K": -41}, "D3(BJ)_dispersion's_part_of_PBE0's_value_kJ_per_mol": 21.6}, "barrier": {"path": "One step, in the reactant's spin, in which one molecule of the co-reactant binds to the centre, and passes a hydrogen to the leaving ligand's donor atom. No other mechanism was searched, and one may be faster. Any complex of the two reactants isn't calculated here. Where a Lewis acid meets a base such as NH3 or H2O, the barrier from their complex can be higher by 100 kJ/mol or more.", "no_result": "In 32 tries the learned potential OrbMol-v2 found no saddle point that joins these reactants and products. That doesn't show that there is none."}, "species": [{"species": "Mn(iPr-amd)2", "name": "bis(N,N'-diisopropylacetamidinato)manganese", "formula": "C16H34MnN4", "spin": "sextet", "⟨S²⟩_in_ωB97M-V": 8.756, "spins_tried": ["doublet", "quartet", "sextet"], "starts_relaxed": {"by the learned potential": 66, "by DFT, until clearly higher": 6}, "in_PBE0-D3(BJ)": {"bonds_to_the_centre": [{"ligand": "iPr-amd", "count": 2, "binds": "by 2 of its 2 possible donor atoms", "distances_Å": {"Mn–N": [2.1, 2.104]}, "sum_of_those_bonds'_orders": 0.63, "ligand's_intrinsic_charge_e": -0.64}], "angles_degrees": {"N–Mn–N": [64, 135, 136, 137]}, "centre's_charge_e": {"intrinsic": 1.28, "Bader": 1.4}, "centre's_intrinsic_spin_population": 4.76, "dipole_moment_D": 0.08, "highest_filled_level_eV": -5.29, "orbital_gap_eV": 4.93, "zero_point_energy_kJ_per_mol": 1278.8, "entropy_at_298_K_J_per_mol_K": 781, "strongest_harmonic_infrared_bands_[cm⁻¹,km/mol]": [[1359, 172], [1461, 206], [1568, 1276], [3039, 192], [3117, 317]], "atoms_Å": "Mn 0.000 0.000 0.000; C 0.797 -0.496 -3.965; C -0.463 0.098 -3.342; C -0.410 1.617 -3.371; N -0.618 -0.337 -1.979; C -1.307 -1.411 -1.622; C -2.096 -2.227 -2.603; N -1.230 -1.676 -0.325; C -1.979 -2.706 0.348; C -1.252 -3.068 1.632; C -3.405 -2.256 0.643; H 1.673 -0.190 -3.389; H 0.761 -1.587 -3.959; H 0.928 -0.162 -4.997; H -1.324 -0.218 -3.946; H 0.430 1.973 -2.769; H -0.284 1.992 -4.389; H -1.325 2.042 -2.954; H -1.472 -2.518 -3.449; H -2.924 -1.635 -2.999; H -2.507 -3.125 -2.149; H -2.026 -3.615 -0.269; H -1.179 -2.191 2.281; H -1.779 -3.853 2.177; H -0.239 -3.412 1.417; H -3.965 -3.029 1.175; H -3.388 -1.355 1.261; H -3.941 -2.019 -0.278; C -0.541 4.006 0.860; C -0.806 2.780 1.727; C -2.273 2.387 1.669; N -0.016 1.654 1.302; C 1.259 1.466 1.611; C 2.036 2.337 2.554; N 1.800 0.425 0.994; C 3.137 -0.047 1.243; C 3.715 -0.597 -0.051; C 3.145 -1.114 2.333; H -1.159 4.853 1.168; H 0.506 4.308 0.917; H -0.766 3.775 -0.184; H -0.578 3.041 2.771; H -2.466 1.524 2.309; H -2.916 3.209 1.989; H -2.547 2.116 0.646; H 2.517 1.734 3.325; H 2.826 2.862 2.012; H 1.405 3.078 3.036; H 3.781 0.780 1.571; H 3.093 -1.419 -0.417; H 4.728 -0.976 0.096; H 3.738 0.175 -0.821; H 2.519 -1.957 2.029; H 2.742 -0.723 3.270; H 4.155 -1.485 2.522"}}, {"species": "HF", "name": "hydrogen fluoride", "formula": "HF", "smiles": "F", "spin": "singlet"}, {"species": "MnF(iPr-amd)", "name": "(N,N'-diisopropylacetamidinato)fluoromanganese", "formula": "C8H17FMnN2", "spin": "sextet", "⟨S²⟩_in_ωB97M-V": 8.756, "spins_tried": ["doublet", "quartet", "sextet"], "starts_relaxed": {"by the learned potential": 46, "by DFT, until clearly higher": 4}, "in_PBE0-D3(BJ)": {"bonds_to_the_centre": [{"ligand": "F", "count": 1, "distances_Å": {"Mn–F": 1.826}, "bond_order": 0.47, "relaxed_force_constant_N_per_m": 314, "ligand's_intrinsic_charge_e": -0.74}, {"ligand": "iPr-amd", "count": 1, "binds": "by 2 of its 2 possible donor atoms", "distances_Å": {"Mn–N": [2.079, 2.086]}, "sum_of_those_bonds'_orders": 0.68, "ligand's_intrinsic_charge_e": -0.6}], "angles_degrees": {"F–Mn–N": [147, 148], "N–Mn–N": [64]}, "centre's_charge_e": {"intrinsic": 1.35, "Bader": 1.43}, "centre's_intrinsic_spin_population": 4.8, "dipole_moment_D": 5.19, "highest_filled_level_eV": -5.99, "orbital_gap_eV": 4.89, "zero_point_energy_kJ_per_mol": 644.7, "entropy_at_298_K_J_per_mol_K": 541, "strongest_harmonic_infrared_bands_[cm⁻¹,km/mol]": [[623, 178], [1363, 114], [1459, 130], [1557, 659], [3122, 162]], "atoms_Å": "Mn 0.000 0.000 0.000; F 1.654 0.124 0.762; C -2.028 2.953 0.882; C -2.836 1.766 0.386; C -3.692 1.186 1.505; N -1.928 0.780 -0.150; C -2.267 -0.158 -1.025; C -3.626 -0.281 -1.645; N -1.278 -1.000 -1.300; C -1.378 -2.059 -2.276; C -0.917 -1.583 -3.649; C -0.549 -3.244 -1.810; H -2.680 3.729 1.286; H -1.342 2.639 1.673; H -1.437 3.384 0.073; H -3.505 2.133 -0.405; H -4.291 0.344 1.151; H -3.053 0.825 2.314; H -4.370 1.939 1.914; H -3.546 -0.371 -2.728; H -4.118 -1.184 -1.279; H -4.258 0.571 -1.410; H -2.420 -2.393 -2.361; H -0.997 -2.380 -4.391; H 0.126 -1.262 -3.601; H -1.511 -0.734 -3.994; H 0.499 -2.952 -1.703; H -0.900 -3.606 -0.842; H -0.599 -4.065 -2.527"}}, {"species": "HiPr-amd", "name": "N,N'-diisopropylacetamidine", "formula": "C8H18N2", "smiles": "CC(=NC(C)C)NC(C)C", "spin": "singlet"}], "run_times": ["search over shapes, conformers and spins, with the learned potential OrbMol-v2, 4 runs (2 to 55 atoms): 10 to 939 s each on 4 vCPUs (AMD EPYC).", "PBE0-D3(BJ) relaxations and vibrations, in the DFT code (55 atoms): 2,834 s on 32 vCPUs (AMD EPYC).", "single points in four functionals, with PBE0's charges and bond orders, in the DFT code (55 atoms): 368 s on 32 vCPUs (AMD EPYC).", "PBE0-D3(BJ) relaxations and vibrations, in the DFT code (2 atoms): 4 s on 4 vCPUs (AMD EPYC).", "single points in four functionals, with PBE0's charges and bond orders, in the DFT code (2 atoms): 9 s on 4 vCPUs (AMD EPYC).", "PBE0-D3(BJ) relaxations and vibrations, in the DFT code, 2 runs (28 to 29 atoms): 95 to 1,127 s each on 16 vCPUs (AMD EPYC).", "single points in four functionals, with PBE0's charges and bond orders, in the DFT code, 2 runs (28 to 29 atoms): 60 to 218 s each on 16 vCPUs (AMD EPYC).", "search for the saddle point, with the learned potential OrbMol-v2 (57 atoms): 4,798 s on 4 vCPUs (AMD EPYC)."]}